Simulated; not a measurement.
{"formula": "Pd2Si", "space_group": "P-62m", "property": "the formation energy and the cohesive energy", "method": {"name": "the RPA on formation and cohesion, starting from the crystal as relaxed in r²SCAN", "program": "VASP 6.6.1", "as_run": ["VASP calculated the energy by the RPA, with exact exchange, on r²SCAN's orbitals, for the structure that r²SCAN relaxed, and moved no atom."], "by_quantity": ["formation energy, cohesive energy: RPA"], "in_general": "Exact exchange plus correlation in the random-phase approximation (RPA), on r²SCAN's orbitals, for the relaxed crystal, its elements and most free atoms, without vibrations. It takes metals and magnets. In our tests it missed 41 measured formation enthalpies by 0.05 eV per atom on average, and r²SCAN by 0.07. Twelve light insulators' cohesive energies were 0.1 to 0.4 eV per atom below the measurements in Goldzak et al. (2022). VASP gives the exchange and correlation energies. In a second check, our DFT code repeats them for the crystal and most elements, but no free atom. Our own scripts combine and extrapolate runs with several cutoffs, k-meshes, boxes and frozen cores.", "caveats": ["The error is judged from the changes with the k-mesh and from tests against a second program. The cohesive energy's error also has an allowance for the free atoms, which is largest, and partly a guess, for an open d shell. Both errors leave out the RPA's own error.", "The RPA's orbitals, r²SCAN's and not PBEsol's, were chosen here partly because they matched measured energies and volumes slightly better, in tests that may have included this crystal."]}, "notes": ["VASP calculated the energy by the RPA, with exact exchange, on r²SCAN's orbitals, for the structure that r²SCAN relaxed, and moved no atom.", "The error is judged from the changes with the k-mesh and from tests against a second program. The cohesive energy's error also has an allowance for the free atoms, which is largest, and partly a guess, for an open d shell. Both errors leave out the RPA's own error. Between two forms of one formula the elements cancel, which usually leaves an error of 0.01 to 0.025 eV per atom. The calculations went as far as 45 k-points for Pd₂Si."], "values": {"formation_energy_by_the_RPA_in_eV_per_atom": -0.68, "cohesive_energy_by_the_RPA_in_eV_per_atom": 4.55}, "structure": {"cell": {"a": 6.464, "c": 3.509}, "sites": [["Pd", "3f", 0.3937, 0, 0], ["Pd", "3g", 0.7354, 0, 0.5], ["Si", "1a", 0, 0, 0], ["Si", "2d", "1/3", "2/3", 0.5]], "relaxed_in": "r²SCAN", "starting_structure": "a measured one from the Crystallography Open Database"}, "notes_on_the_results": {"notes": ["Formation energy by the RPA: −0.68 ± 0.03 eV per atom, from fcc Pd (space group Fm-3m) and Si (space group Fd-3m), whose energies were found beforehand. Solid Pd and Si are as r²SCAN+rVV10 relaxed them.", "r²SCAN itself gives a formation energy of −0.683 eV per atom. From the RPA's forms of the elements, without the false moments that it gives metallic Pd, it would give about −0.69.", "Cohesive energy by the RPA: 4.55 ± 0.08 eV per atom, from free atoms, without zero-point motion. For comparison, it gives 3.57 for fcc Pd and 4.46 for Si, in eV per atom.", "r²SCAN itself gives a cohesive energy of 4.97 eV per atom. On the same structure as the RPA, exact exchange alone gives 1.3 eV per atom."], "on_the_method": {"uncertainty_of_the_calculation": {"formation energy": "0.03 eV per atom", "cohesive energy": "0.08 eV per atom"}}}, "run_times": {"this_calculation": ["Choice of k-meshes: 1 s on 4 vCPUs (AMD EPYC).", "VASP, r²SCAN ground state (9 atoms, 2,592 k-points): 5.9 min on 16 vCPUs (AMD EPYC).", "VASP, RPA@r²SCAN total energy with its ground state (9 atoms, 12 k-points, 460 eV cutoff, all bands, 307 eV response cutoff): 44 min on 32 vCPUs (AMD EPYC).", "VASP, EXX@r²SCAN energy with its ground state, 2 runs (9 atoms, 12 k-points): 41 to 55 s each on 16 vCPUs.", "VASP, RPA@r²SCAN total energy at reduced cutoffs with its ground state (9 atoms, 12 k-points, 380 eV cutoff, bands to 220 eV, 150 eV response cutoff): 5.5 min on 16 vCPUs (AMD EPYC).", "VASP, RPA@r²SCAN total energy at reduced cutoffs with its ground state, 2 runs (9 atoms, 380 eV cutoff, bands to 220 eV, 150 eV response cutoff): 7.8 min (20 k-points) and 25 min (45 k-points) on 32 vCPUs.", "Together these used 44 vCPU-hours."]}}